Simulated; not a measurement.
{"fragment": "N2H4", "formula": "H4N2", "covered_by": "CH2CHCH2*, 2 in the cell, or 2.0 a nm²", "face": "Rh(111)", "about": "Part of a network of reactions for the thermal atomic layer deposition of Rh on itself. The slab was cut from the crystal at rev-vdW-DF2's lattice (a = 3.811 Å), and is 6.6 Å thick, with its lowest 50% of atoms held. In rev-vdW-DF2's tests of this slab with Cl, CO and an adatom, a finer k-mesh than the energies' moved an energy of adsorption by up to 0.01 eV (0.6%), a wider cell (where the site was the same) by 0.04 eV (2.1%), and more held layers by 0.06 eV (3.0%), where the percentages are of those energies' mean size. The clean slab has no moment in rev-vdW-DF2, but r²SCAN+rVV10 has a magnetic state that is 3 meV an atom lower, which isn't used.", "method": "Plane-wave PAW DFT in our DFT code. rev-vdW-DF2 made the structures and vibrations, from starts that learned potentials proposed, and r²SCAN+rVV10, optB88-vdW and RPBE are single points on those structures. optB88-vdW is close kin to rev-vdW-DF2, so their agreement shows little. RPBE has no dispersion, so it binds large fragments too weakly, to the slab and to each other. A star marks what is adsorbed. Energies are electronic, with no zero-point energy unless they say so. PET-MAD ran with D3 dispersion. The slab is Rh64, with its lowest 32 atoms held, in a cell of 1.01 nm² by 22.5 Å, with a dipole correction. Its k-mesh is 2×2 shifted for structures and 3×3 shifted for energies, which are extrapolated from a Gaussian smearing of 0.2 eV. Each energy had a search for lower electronic states. rev-vdW-DF2's also tested for a magnet, and the other methods have spin only where it found one. In a bond or a structure the slab's atoms are marked (s) and the layer's (l), and z is from the slab's highest atom under the layer alone. Atoms count as bonded within 1.22 times the sum of their covalent radii plus 0.1 Å, and hollows of different stacking aren't told apart. Wavenumbers are with the slab held still, so by the reduced mass the stretch of a bond to one of its atoms is too low, by up to about half where that atom is much the lighter. The layer is held still too, so the stretch of a heavy atom's bond to one of its light atoms can be several times too low. The layer's copies are spectators, and whatever the equation names is added to them. Every structure has that same count, which stay whole on the slab but are arranged anew, and its energy is taken against the layer alone, as its own search arranged it, which needn't be the lowest way. What is added can squeeze the spectators into the rest of a small cell, which can cost more than on a wide face at this coverage. Only a metal atom that is added, bare or in a complex, may bond to spectators, and not if one of its ligands is their like. Any other bond to one counts as another species, and so as another step. Whether such a layer would form, or last at a process's temperature, isn't tested here.", "the_layer_alone_in_rev-vdW-DF2": {"copies_by_their_bonds": {"C to 1 Rh (×3)": 2}}, "known_errors": ["Against 9 binding energies of H, O and small molecules on Ru, Rh and Ir, derived from measurements, the mean absolute error was 0.33 eV (29% of the mean size) in rev-vdW-DF2, 0.49 (43%) in r²SCAN+rVV10, 0.33 (29%) in optB88-vdW and 0.29 (25%) in RPBE. In rev-vdW-DF2, all of them were too strong. RPBE's error is mostly that of NH₃ and two alkanes, which it binds too weakly or not at all. In rev-vdW-DF2, 7 differences between them of over 0.2 eV (0.61 on average) were 25% off, and 100% had the right sign. So rev-vdW-DF2 missed our pass mark (0.2 eV and 25%, with differences under 50% off and 85% right in sign). Trends between faces are barely tested. No measured case had a halogen, a precursor or a large ligand, or was on Mo or a compound.", "That check is of clean faces. Among spectators only two values were checked, water's binding among O on Ru and CO's barrier to burning among O on Rh (with 0.44 of a layer, against the measured 0.5), and the mean absolute error was 0.18 eV (20% of the mean size) in rev-vdW-DF2, 0.33 (37%) in r²SCAN+rVV10, 0.18 (21%) in optB88-vdW and 0.27 (30%) in RPBE. These are too few for a pass.", "A lower arrangement may exist. A fragment that is no step's reactant has seldom had such a start.", "Of 161 random states and tops on covered faces, a search twice as long from another seed found one lower by over 0.1 eV for 29 (18%), by 1.12 eV at most, and only a higher one for 25. It found one for 1 of the 2 that had none.", "In 14 random cases with no spin in the narrower cells, VASP's r²SCAN+rVV10 gave the saddles' heights over their two ends within 0.008 eV of this program's on average (1.0% of their mean size), and 0.04 eV at worst."], "search": "The learned potential PET-MAD relaxed 72 starts, and then 32 changes to the lowest. Another learned potential relaxed the lowest again. DFT relaxed 5 of the proposed structures.", "reaction": "N2H4(g) → N2H4*", "its_energy_eV": {"covered": {"rev-vdW-DF2": -1.19, "r²SCAN+rVV10": -1.36, "optB88-vdW": -1.22, "signs": "agree"}, "clean": {"rev-vdW-DF2": -1.56, "r²SCAN+rVV10": -1.76, "optB88-vdW": -1.52, "RPBE": -0.6}}, "rise_from_the_clean_face_eV": {"rev-vdW-DF2": 0.37, "optB88-vdW": 0.3, "signs": "agree"}, "in_rev-vdW-DF2": {"bonded": "N to 1 Rh", "bonded_on_the_clean_face": "N to 1 Rh (×2)", "bonds_to_the_slab_Å": {"N4–Rh(s)": [2.12]}, "own_bonds_Å": {"N1–H2": 1.03, "N1–H3": 1.03, "N1–N4": 1.46, "N4–H5": 1.03, "N4–H6": 1.03}, "bader_charge_e": 0.18, "bader_charges_e": {"N1": -0.64, "H2": 0.35, "H3": 0.35, "N4": -0.65, "H5": 0.38, "H6": 0.39}, "work_function_eV": {"the_layer_alone": 4.41, "with_it": 4.16}, "wavenumbers_cm-1": "46 84 107 214 250 393 548 889 1054 1087 1170 1416 1556 1603 3223 3286 3314 3385", "to_the_nearest_spectators_Å": ["H2–H(l) 2.25", "H3–H(l) 2.79"], "structure_Å": "N1 0.00 0.00 2.77; H2 -0.95 -0.15 2.38; H3 0.26 0.93 2.39; N4 0.84 -0.94 2.03; H5 0.60 -1.88 2.37; H6 1.81 -0.76 2.30; Rh(s) 0.78 -0.97 -0.09; H(l) -2.57 1.41 2.47; H(l) -0.04 3.70 2.42"}, "run_times": ["a search for a fragment's layers with the learned potential PET-MAD (136 atoms): 3,012 s on 16 vCPUs (AMD EPYC).", "anneals by molecular dynamics, and relaxations with a learned potential, and not DFT (80 atoms): 85 s on one shared H100.", "relaxations with a learned potential, and not DFT, 2 runs (80 to 86 atoms): 2 to 3 s each on one shared H100.", "rev-vdW-DF2 relaxation of a slab in our DFT code, 9 runs (80 to 86 atoms): 67 to 376 s each on 16 vCPUs (AMD EPYC, Intel Xeon).", "rev-vdW-DF2 single point on a slab in our DFT code, with a search for lower electronic states, 5 runs (80 to 86 atoms): 34 to 1,005 s each on 16 vCPUs (AMD EPYC, Intel Xeon).", "a search for a fragment's poses with the learned potential PET-MAD (70 atoms): 148 s on 16 vCPUs (AMD EPYC).", "a search for a fragment's poses among spectators with the learned potential PET-MAD (86 atoms): 431 s on 16 vCPUs (Intel Xeon).", "r²SCAN+rVV10 single point on a slab in our DFT code, with a search for lower electronic states, 2 runs (80 to 86 atoms): 128 to 276 s each on 16 vCPUs (AMD EPYC).", "optB88-vdW single point on a slab in our DFT code, with a search for lower electronic states, 2 runs (80 to 86 atoms): 52 to 75 s each on 16 vCPUs (AMD EPYC, Intel Xeon).", "RPBE single point on a slab in our DFT code, with a search for lower electronic states, 2 runs (80 to 86 atoms): 37 to 52 s each on 16 vCPUs (AMD EPYC).", "rev-vdW-DF2 force constants of an adsorbate by finite differences in our DFT code (86 atoms): 555 s on 16 vCPUs (AMD EPYC)."]}